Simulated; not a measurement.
{"formula": "BaTe2", "space_group": "I4/mcm", "property": "surface energy and band edges", "of": {"face": "(1 1 0)", "terminations": ["2 Te, with Te at 1.39 Å beneath it as cut", "Te, with 2 Ba at 1.15 Å beneath it as cut"]}, "method": {"name": "r²SCAN+rVV10 on a slab", "program": "dft"}, "notes": ["The cut breaks 8.8 Ba–Te (3.58 Å) and 2.2 Te–Te (2.79 Å) bonds per nm², for the two new faces together.", "The slab's two sides differ, so its energy and stress are their means, and any pair of numbers is in the order of the terminations.", "The slab is bare and stoichiometric. A learned potential (PET-OMat) chose its cut.", "The values leave out spin–orbit coupling.", "The remaining notes are on the crystal's structure and ground state.", "Without spin–orbit coupling, a narrow gap in r²SCAN+rVV10 of a compound of Sb, Te, Hg or Tl can be too wide as well as too narrow."], "caution": "Some of these results are doubtful; see the notes after them.", "structure": {"cell": {"a": 7.204, "c": 8.925}, "sites": [["Ba", "4a", 0, 0, 0.25], ["Te", "8h", 0.1368, 0.6368, 0]], "relaxed_in": "r²SCAN+rVV10", "starting_structure": "a calculated one from the Materials Project", "slab": {"atoms": 24, "thickness_A": 20.4, "surface_cell": {"a": 6.77, "b": 6.77, "gamma": 97.6}}}, "values": {"mean_surface_energy_J_per_m2": null, "ionisation_energy_eV": null, "electron_affinity_eV": null}, "ground_state": {"method": "r²SCAN+rVV10", "program": "dft", "energy_above_hull_meV_per_atom": 0, "magnetic_order": "none"}, "notes_on_the_results": {"notes": ["As cut, the slab has an electric field inside, from a polar cut or from charge that passes between its sides, and it wasn't relaxed. Another termination of this face needn't have one. Such a field tilts a slab's levels, and makes its energy depend on its thickness. So its figures are unreliable, and none is given as a value.", "The remaining notes are on the crystal's structure and ground state.", "Learned potentials relaxed some other structures of this formula and put them higher, and DFT didn't calculate them, so one may still be lower."], "on_the_method": {"known_error": "None applies, since it gives no value."}}, "run_times": {"this_property": ["The learned potential PET-OMat, first guess at the structure, which DFT may not use (6 atoms): 9 s on 4 vCPUs (AMD EPYC).", "The learned potential PET-OMat, screening and relaxations of candidate slabs, 3 runs (at most 128 atoms): from 67 s (1 face) to 5.4 min (13 faces) on 16 vCPUs (AMD EPYC), summing to 8.7 min.", "r²SCAN+rVV10 relaxation in a fixed cell, 8 runs (cell with vacuum): from 35 s (30 atoms, 12 k-points, 4 steps) to 2.4 min (48 atoms, 9 k-points, 8 steps) on 16 vCPUs (AMD EPYC), summing to 9.5 min.", "r²SCAN+rVV10 single point, 15 runs: from 13 s (12 atoms, 90 k-points) to 90 s (48 atoms, 12 k-points, cell with vacuum) on 16 vCPUs (AMD EPYC), summing to 8.7 min.", "r²SCAN+rVV10 single point, 4 runs: from 17 s (6 atoms, 175 k-points) to 49 s (6 atoms, 832 k-points) on 4 vCPUs (AMD EPYC), summing to 1.9 min.", "r²SCAN+rVV10 single point with band energies, 4 runs (cell with vacuum): from 74 s (42 atoms, 15 k-points, bands at 17 k-points) to 3.8 min (48 atoms, 12 k-points, bands at 17 k-points) on 16 vCPUs (AMD EPYC), summing to 7.7 min.", "r²SCAN+rVV10 single point with band energies, 2 runs (6 atoms, bands at 1 k-point): 7 s (75 k-points) and 9 s (5×5×5 k-mesh) on 4 vCPUs (AMD EPYC).", "HSE06 single point with band energies (6 atoms, 75 k-points, bands at 5 k-points): 26 s on 16 vCPUs (AMD EPYC).", "HSE06 single point, 3 runs (cell with vacuum): from 45 min (36 atoms, 4 k-points) to 1.8 h (30 atoms, 6 k-points) on 16 vCPUs (AMD EPYC), summing to 3.9 h.", "HSE06 single point, unfinished (36 atoms, 6 k-points, cell with vacuum): 5.0 h on 16 vCPUs (AMD EPYC).", "Together these used 153 vCPU-hours.", "These runs were for 5 cuts of its faces together."]}}